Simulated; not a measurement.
{"formula": "AgPtPS2", "space_group": "Cmc2_1", "property": "relaxed structure and formation energy", "method": {"name": "r²SCAN", "program": "dft", "known_error": "On compounds other than oxides and halides in our tests, it missed measured formation enthalpies by 0.06 eV per atom and volumes by 1.6% on average. Its competing phases and elements may have used any of our builds. Put on one zero, their energies agreed within 0.13 meV per atom in nine of ten, but about one magnetic run in fifty ended in another state."}, "notes": ["A learned potential took the relaxation's first steps, and DFT finished it. No distortion of lower symmetry was looked for, except any that an order of spins or orbitals brings, so the crystal may be unstable against one.", "The values with spin–orbit coupling rest on a further run, with no atom moved. All the others leave it out.", "The hull is built from a list of measured and predicted phases of these elements, in the same method. Most of those were relaxed by a learned potential and then loosely by DFT, which in a few left the potential's cell as it was.", "In our tests the cohesive energies of 22 transition metals missed by 0.4 eV per atom on average, and a compound carries its elements' errors in proportion.", "A label such as S1 counts that element's sites, in the structure's order.", "The formation energy is relative to fcc Ag, fcc Pt, black P (measured enthalpies usually start from red P or else from white P, which lies higher) and orthorhombic S₈.", "Our list of phases has no other structure of this formula, so none was compared.", "r²SCAN puts Cu's and Ag's filled d levels too high, so such a compound's gap is typically 0.6 to 1.1 eV too narrow, and can close."], "caution": "Some of these results are doubtful; see the notes after them.", "structure": {"cell": {"a": 3.687, "b": 17.321, "c": 5.755}, "sites": [["Ag", "4a", 0, 0.0349, 0], ["Pt", "4a", 0, 0.311, 0.0117], ["P", "4a", 0, 0.2682, 0.4057], ["S", "4a", 0, 0.1011, 0.6066], ["S", "4a", 0, 0.3645, 0.6268]], "relaxed_in": "r²SCAN", "before_relaxation": {"source": "a calculated one, made by putting other elements into a structure from the Materials Project or the Crystallography Open Database and relaxing it with the learned potential PET-OMat", "space_group": "Cmc2_1", "cell": {"a": 3.739, "b": 17.355, "c": 5.779}, "sites": [["Ag", "4a", 0, 0.0352, 0], ["Pt", "4a", 0, 0.311, 0.0233], ["P", "4a", 0, 0.268, 0.4187], ["S", "4a", 0, 0.1011, 0.612], ["S", "4a", 0, 0.3645, 0.6369]]}}, "values": {"formation_energy_eV_per_atom": -0.44, "energy_above_hull_meV_per_atom": 10, "cohesive_energy_eV_per_atom": 4.01, "band_gap_eV": 0.44, "gap_is_direct": false, "least_direct_gap_eV": 0.81, "density_g_per_cm3": 7.19, "volume_Å3_per_atom": 18.38, "magnetic_order": "none", "formation_energy_with_spin_orbit_eV_per_atom": -0.438, "band_gap_with_spin_orbit_eV": 0.48, "least_direct_gap_with_spin_orbit_eV": 0.86, "dimensions_of_bonding": 3, "is_polar": true, "nearest_neighbours_Å": {"P–S": 2.1, "Pt–P": 2.38, "Ag–S": 2.43}, "neighbours": {"Ag": "4 S (1 at 2.43, 1 at 2.54 and 2 at 2.64 Å) and 2 Ag at 3.12 Å [AgS₄, with angles of 87, 89, 125 and 131°]", "Pt": "3 P at 2.38 Å and 3 S (1 at 2.40 and 2 at 2.45 Å) [PtP₃S₃ octahedron, angles 80 to 102°]", "P": "1 S at 2.10 Å and 3 Pt at 2.38 Å", "S1": "2 Ag at 2.43 and 2.54 Å and 2 Pt at 2.45 Å", "S2": "1 P at 2.10 Å, 1 Pt at 2.40 Å and 2 Ag at 2.64 Å"}, "shortest_distances_of_other_pairs_Å": {"Pt–Pt": 3.69}, "lowest_mixture_of_other_formulas": [{"formula": "PtPS", "space_group": "Pbcn", "share_of_atoms": 0.514, "formation_energy_eV_per_atom": -0.632, "structure_is_by_analogy": true}, {"formula": "Ag7PS6", "space_group": "P2_13", "share_of_atoms": 0.4, "formation_energy_eV_per_atom": -0.218, "structure_is_from": "the Materials Project"}, {"formula": "PtS2", "space_group": "P-3m1", "share_of_atoms": 0.086, "formation_energy_eV_per_atom": -0.45, "structure_is_from": "the Materials Project"}], "energy_above_that_mixture_meV_per_atom": 10}, "notes_on_the_results": {"notes": ["With a gap as narrow as this crystal's, r²SCAN can put the wrong valley lowest, as it does in Ge.", "Through its 4 S, Ag shares corners with 4 Ag (Ag–S–Ag 78 to 89°) and 6 Pt. Through its 3 S, Pt shares corners with 6 Ag and 2 Pt (Pt–S–Pt 97°). That count leaves out P.", "No moments survive from a start with parallel spins.", "The band gap is indirect, from the zone-boundary point k = (0, 1, 0) to a point near k = (0, 1, 0.38). The least direct gap lies at a point near k = (0, 1, 0.34). Here k is in the reciprocal axes of the conventional cell."]}, "run_times": {"relaxation_and_ground_state": ["The learned potential PET-MAD, first guess at the structure, which DFT may not use (10 atoms): 14 s on 4 vCPUs (AMD EPYC).", "r²SCAN single point, 4 runs (10 atoms): from 11 s (60 k-points) to 29 s (288 k-points) on 4 vCPUs (AMD EPYC), summing to 75 s.", "r²SCAN relaxation (10 atoms, 135 k-points, 7 steps): 10 s on 16 vCPUs (AMD EPYC).", "r²SCAN single point with band energies (10 atoms, 120 k-points, bands at 153 k-points): 11 s on 16 vCPUs (AMD EPYC).", "r²SCAN single point with band energies, 2 runs (10 atoms, 120 k-points): 15 s (bands at 7 k-points) and 23 s (bands at 41 k-points) on 4 vCPUs (AMD EPYC).", "r²SCAN+SOC single point with band energies (10 atoms, 60 k-points, bands at 14 k-points): 12 s on 16 vCPUs (AMD EPYC).", "Together these used 17 vCPU-minutes."]}}